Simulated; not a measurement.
{"formula": "Ca5Ga2Al3Sn", "space_group": "P-6m2", "property": "relaxed structure and formation energy", "method": {"name": "r²SCAN", "program": "dft", "known_error": "On alloys and other crystals with few anions or none in our tests, it missed measured formation enthalpies by 0.05 eV per atom and volumes by 1.5% on average. Its competing phases and elements may have used any of our builds. Put on one zero, their energies agreed within 0.13 meV per atom in nine of ten, but about one magnetic run in fifty ended in another state."}, "notes": ["A learned potential took the relaxation's first steps, and DFT finished it. No distortion of lower symmetry was looked for, except any that an order of spins or orbitals brings, so the crystal may be unstable against one.", "The values with spin–orbit coupling rest on a further run, with no atom moved. All the others leave it out.", "The hull is built from a list of measured and predicted phases of these elements, in the same method. Most of those were relaxed by a learned potential and then loosely by DFT, which in a few left the potential's cell as it was.", "The states at the Fermi level are averaged over about 0.1 eV.", "A label such as Ca1 counts that element's sites, in the structure's order.", "Our list of phases has no other structure of this formula, so none was compared.", "r²SCAN puts grey tin, the reference for Sn, about 0.1 eV per atom too far below white tin, the metal (against the real difference in Mehl et al., arXiv:2010.07168). So a metal's formation energy can be about 0.1 eV too high for each Sn atom, as our fit to measured intermetallics also finds, with a wide scatter. That changes its energy above the hull only where elemental Sn is a competing phase."], "structure": {"cell": {"a": 5.51, "c": 10.251}, "sites": [["Ca", "1a", 0, 0, 0], ["Ca", "2h", "1/3", "2/3", 0.3244], ["Ca", "2i", "2/3", "1/3", 0.1904], ["Ga", "2g", 0, 0, 0.2948], ["Al", "3k", 0.8299, 0.1701, 0.5], ["Sn", "1c", "1/3", "2/3", 0]], "relaxed_in": "r²SCAN", "before_relaxation": {"source": "a calculated one from the Open Quantum Materials Database", "space_group": "P-6m2", "cell": {"a": 5.534, "c": 10.288}, "sites": [["Ca", "1a", 0, 0, 0], ["Ca", "2h", "1/3", "2/3", 0.3252], ["Ca", "2i", "2/3", "1/3", 0.1907], ["Ga", "2g", 0, 0, 0.2925], ["Al", "3k", 0.8296, 0.1704, 0.5], ["Sn", "1c", "1/3", "2/3", 0]]}}, "values": {"formation_energy_eV_per_atom": -0.54, "energy_above_hull_meV_per_atom": 1, "cohesive_energy_eV_per_atom": 3.28, "band_gap_eV": 0.0, "states_at_fermi_level_per_eV_per_atom": 0.38, "unenhanced_sommerfeld_coefficient_mJ_per_K2_per_mol_of_atoms": 0.89, "density_g_per_cm3": 3.32, "volume_Å3_per_atom": 24.5, "magnetic_order": "none", "formation_energy_with_spin_orbit_eV_per_atom": -0.541, "band_gap_with_spin_orbit_eV": 0.0, "states_at_fermi_level_with_spin_orbit_per_eV_per_atom": 0.38, "dimensions_of_bonding": 3, "is_polar": false, "nearest_neighbours_Å": {"Ga–Al": 2.66, "Ca–Ga": 3.02, "Ca–Sn": 3.18}, "neighbours": {"Ca1": "2 Ga at 3.02 Å, 3 Sn at 3.18 Å and 6 Ca at 3.73 Å", "Ca2": "3 Ga at 3.20 Å, 6 Al at 3.29 Å, 1 Sn at 3.33 Å and 4 Ca (3 at 3.47 and 1 at 3.60 Å)", "Ca3": "3 Ga at 3.36 Å, 7 Ca (3 at 3.47, 3 at 3.73 and 1 at 3.90 Å), 3 Al at 3.54 Å and 3 Sn at 3.73 Å", "Ga": "3 Al at 2.66 Å and 7 Ca (1 at 3.02, 3 at 3.20 and 3 at 3.36 Å)", "Al": "2 Ga at 2.66 Å, 4 Al (2 at 2.70 and 2 at 2.81 Å) and 6 Ca (4 at 3.29 and 2 at 3.54 Å) [icosahedron]", "Sn": "11 Ca (3 at 3.18, 2 at 3.33 and 6 at 3.73 Å)"}, "lowest_mixture_of_other_formulas": [{"formula": "Ca3Ga3Al2", "space_group": "Cmcm", "share_of_atoms": 0.4, "formation_energy_eV_per_atom": -0.508, "structure_is_from": "Alexandria"}, {"formula": "Ca2Sn", "space_group": "Pnma", "share_of_atoms": 0.273, "formation_energy_eV_per_atom": -0.766, "structure_is_from": "the Materials Project"}, {"formula": "CaAl2", "space_group": "Fd-3m", "share_of_atoms": 0.259, "formation_energy_eV_per_atom": -0.363, "structure_is_from": "the Materials Project"}, {"formula": "Ca8Ga7", "space_group": "P2_13", "share_of_atoms": 0.068, "formation_energy_eV_per_atom": -0.519, "structure_is_by_analogy": true}], "energy_above_that_mixture_meV_per_atom": 1}, "notes_on_the_results": {"notes": ["The formation energy is relative to fcc Ca, α-Ga, fcc Al and grey Sn.", "The relaxed crystal is itself among the listed phases, one from OQMD.", "No moments survive from a start with parallel spins."]}, "run_times": {"relaxation_and_ground_state": ["The learned potential PET-MAD, first guess at the structure, which DFT may not use (11 atoms): 16 s on 4 vCPUs (AMD EPYC).", "r²SCAN single point, 4 runs (11 atoms): from 12 s (196 k-points, light settings) to 20 s (196 k-points, spin-polarised, light settings) on 4 vCPUs (AMD EPYC), summing to 71 s.", "r²SCAN relaxation, 2 runs (11 atoms, 4 steps): 11 s (196 k-points) and 13 s (405 k-points) on 16 vCPUs (AMD EPYC).", "r²SCAN single point with band energies (11 atoms, 196 k-points, bands at 90 k-points): 13 s on 16 vCPUs (AMD EPYC).", "r²SCAN single point with density of states (11 atoms, 81 k-points, 648-point k-mesh for the density of states): 22 s on 4 vCPUs (AMD EPYC).", "r²SCAN+SOC single point with density of states (11 atoms, 81 k-points, 648-point k-mesh for the density of states): 23 s on 16 vCPUs (AMD EPYC).", "Together these used 23 vCPU-minutes."]}}